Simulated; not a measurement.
{"formula": "Sn2MoF8", "space_group": "P-1", "property": "relaxed structure and formation energy", "method": {"name": "r²SCAN+U+rVV10 (U = 2.7 eV on Mo)", "program": "dft", "known_error": "On oxides and halides with a U in our tests, it missed measured formation enthalpies by 0.03 eV per atom and volumes by 2% on average; but in 131 F-rich crystals, r²SCAN+rVV10, mostly without a U, made every volume smaller than the measured one, by 6% on average. Its competing phases and elements may have used one too. Put on one zero, their energies agreed within 0.13 meV per atom in nine of ten, but about one magnetic run in fifty ended in another state."}, "notes": ["DFT took every step of the relaxation. No distortion of lower symmetry was looked for, except any that an order of spins or orbitals brings, so the crystal may be unstable against one.", "The values with spin–orbit coupling rest on a further run, with no atom moved and the spins started along c. All the others leave it out.", "The hull is built from a list of measured and predicted phases of these elements, in the same method. Most of those were relaxed by a learned potential and then loosely by DFT, which in a few left the potential's cell as it was.", "The energies of the metals with a U, and of O₂, F₂ and Cl₂, each have a shift that is fitted to measured formation enthalpies.", "In our tests on fluorides of Cr and Co, the method favoured the metal's higher valence by about 0.2 eV per metal atom, which bears on the energy above the hull.", "A label such as F1 counts that element's sites, in the structure's order.", "The formation energy is relative to grey Sn, Mo's fitted energy and F₂'s fitted energy.", "r²SCAN+U+rVV10 can choose the wrong magnetic order, or give one to a crystal that really has none.", "With a U, an order of the d orbitals can distort a crystal far more than it really does."], "caution": "Some of these results are doubtful; see the notes after them.", "values": {"formation_energy_eV_per_atom": -2.569, "energy_above_hull_meV_per_atom": 75, "band_gap_eV": 1.83, "gap_is_direct": true, "least_direct_gap_eV": 1.83, "density_g_per_cm3": 4.84, "volume_Å3_per_atom": 15.15, "magnetic_order": "ferromagnetic", "kind_of_order_is_decided_in_this_method": false, "net_moment_μB_per_formula_unit": 2.0, "formation_energy_with_spin_orbit_eV_per_atom": -2.562, "band_gap_with_spin_orbit_eV": 1.84, "dimensions_of_bonding": 2, "is_polar": false, "nearest_neighbours_Å": {"Mo–F": 1.93, "Sn–F": 2.08}, "neighbours": {"Sn": "5 F at 2.08 to 2.63 Å", "Mo": "6 F (2 at 1.93, 2 at 1.94 and 2 at 2.03 Å) [MoF₆ octahedron]", "F1": "2 Sn at 2.08 and 2.28 Å (109° apart)", "F2": "1 Mo at 2.03 Å and 1 Sn at 2.20 Å (Mo–F–Sn 142°)", "F3": "1 Mo at 1.94 Å and 1 Sn at 2.38 Å (Mo–F–Sn 151°)", "F4": "1 Mo at 1.93 Å and 1 Sn at 2.63 Å (Mo–F–Sn 136°)"}, "shortest_distances_of_other_pairs_Å": {"Sn–Sn": 3.56}, "lowest_mixture_of_other_formulas": [{"formula": "Sn3F8", "space_group": "P2_1/c", "share_of_atoms": 0.5, "formation_energy_eV_per_atom": -2.595, "structure_is_from": "the Materials Project"}, {"formula": "MoF3", "space_group": "R-3c", "share_of_atoms": 0.364, "formation_energy_eV_per_atom": -2.793, "structure_is_from": "the Materials Project"}, {"formula": "SnF2", "space_group": "Pbcn", "share_of_atoms": 0.136, "formation_energy_eV_per_atom": -2.426, "structure_is_from": "our own calculations"}], "energy_above_that_mixture_meV_per_atom": 75, "lower_form_from_a_second_start": {"space_group": "P-1", "cell": {"a": 5.066, "b": 4.823, "c": 7.32, "alpha": 71.79, "beta": 69.14, "gamma": 84.68}, "sites": [["Sn", "2i", 0.3026, 0.3585, 0.3401], ["Mo", "1a", 0, 0, 0], ["F", "2i", 0.1365, 0.7252, 0.4635], ["F", "2i", 0.3118, 0.7368, 0.067], ["F", "2i", 0.05, 0.2449, 0.1513], ["F", "2i", 0.271, 0.2357, 0.7491]]}}, "structure": {"cell": {"a": 5.09, "b": 5.304, "c": 6.807, "alpha": 74.56, "beta": 70.3, "gamma": 87.02}, "sites": [["Sn", "2i", 0.3154, 0.3974, 0.3339], ["Mo", "1a", 0, 0, 0], ["F", "2i", 0.1085, 0.7044, 0.5095], ["F", "2i", 0.1707, 0.6501, 0.0801], ["F", "2i", 0.2403, 0.1407, 0.1182], ["F", "2i", 0.2859, 0.0992, 0.7183]], "relaxed_in": "r²SCAN+U+rVV10 (U = 2.7 eV on Mo)", "before_relaxation": {"source": "a calculated one from the Alexandria database", "space_group": "C2/m", "cell": {"a": 10.499, "b": 7.66, "c": 5.118, "beta": 108.93}, "sites": [["Sn", "4i", 0.3506, 0, 0.7], ["Mo", "2a", 0, 0, 0], ["F", "4i", 0.1259, 0, 0.7862], ["F", "4i", 0.4198, 0, 0.1529], ["F", "8j", 0.1126, 0.1911, 0.2405]]}}, "notes_on_the_results": {"notes": ["Another state ties with parallel spins, which are shown by convention.", "The lowest orders that were compared lie within 1 meV per magnetic atom of each other, so in this method the crystal would order only below about 10 K, if at all, unless other pairs of spins couple more strongly.", "The crystal's relaxation began in space group C2/m with 11 atoms in the primitive cell, and didn't keep that symmetry.", "Through its 5 F, Sn shares an edge with 1 Sn, and corners with 3 Mo. Through its 6 F, Mo shares corners with 6 Sn.", "The strongest bonds, judged by their lengths, form layers, and the shortest contact between those is F–F at 2.98 Å.", "Started from a learned potential's guess instead, DFT relaxes the crystal into another form, with space group P-1 and 14.43 Å³ per atom, which is 14 meV per atom lower, and which the energy above the hull doesn't count. That form is ferromagnetic, with moments of up to 1.09 μB within atomic spheres.", "Neighbours in that form: Sn has 6 F (4 at 2.17 to 2.39 and 2 at 2.81 Å) [2 more F at 3.01 to 3.07 Å]. Mo has 6 F (2 at 1.93, 2 at 1.94 and 2 at 2.03 Å) [MoF₆ octahedron]. F1 has 2 Sn at 2.17 and 2.20 Å (110° apart). F2 has 1 Mo at 2.03 Å and 1 Sn at 2.24 Å (Mo–F–Sn 131°). F3 has 1 Mo at 1.94 Å and 1 Sn at 2.39 Å (Mo–F–Sn 149°). F4 has 1 Mo at 1.93 Å and 2 Sn at 2.81 Å. The shortest Sn–Sn distance is 3.59 Å and Sn–Mo 3.89 Å.", "In that form the strongest bonds, judged by their lengths, form layers, and the shortest contact between those is Sn–F at 2.81 Å.", "The other values and the later notes are of the crystal, and not of that form.", "The SnF₂ in the mixture lies 5 meV per atom below a measured form, which is in space group C2/c (COD 1523455).", "No other structure of this formula was found to lie lower.", "The magnetic order is undecided, since the lowest states are too close to rank with confidence.", "The gap depends on the order: in r²SCAN+U+rVV10 and on the same k-points, another state, with opposed spins and no net moment, has a gap that is 0.16 eV wider.", "Occupations of the d shells' natural orbitals, out of 1 for each spin, with U = 2.7 eV on Mo: Mo, majority 0.98, 0.97, 0.32, 0.27, 0.23 and minority 0.28, 0.26, 0.18, 0.14, 0.13.", "The electrons with a U may settle in several states, and this is the lowest that a search found in this cell. The orbitals with a U have less symmetry than the starting structure, and the atoms were free to follow.", "The band gap is direct, at the zone-boundary point k = (0.5, −0.5, 0). Both edges of the gap belong to the majority spin. Here k is in the reciprocal axes of the conventional cell.", "The gap in r²SCAN+U+rVV10 may be too narrow, but a U on Mo or W can also open a gap in a crystal that is really a metal."]}, "run_times": {"relaxation_and_ground_state": ["The learned potential PET-MAD, first guess at the structure, which DFT may not use (11 atoms): 14 s on 4 vCPUs (Intel Xeon).", "r²SCAN+U+rVV10 single point, 10 runs (11 atoms): from 12 s to 24 s (both of those: 45 k-points, spin-polarised) on 4 vCPUs, summing to 2.8 min.", "r²SCAN+U+rVV10 single point, 39 runs (spin-polarised): from 8 s (11 atoms, 60 k-points) to 21 s (22 atoms, 84 k-points, light settings) on 16 vCPUs (AMD EPYC), summing to 7.1 min.", "r²SCAN+U+rVV10 search for the lowest filling of the orbitals, 6 runs (11 atoms, spin-polarised, light settings): from 19 s (18 k-points) to 4.8 min (12 k-points) on 4 vCPUs, summing to 12 min.", "r²SCAN+U+rVV10 relaxation, 14 runs (spin-polarised): from 9 s (11 atoms, 45 k-points, 2 steps) to 37 s (22 atoms, 120 k-points, 2 steps) on 16 vCPUs (AMD EPYC), summing to 5.6 min.", "r²SCAN+U+rVV10 single point with band energies, 4 runs (11 atoms, spin-polarised): from 8 s (45 k-points, bands at 17 k-points) to 32 s (240 k-points, bands at 203 k-points) on 16 vCPUs (AMD EPYC), summing to 74 s.", "r²SCAN+U+rVV10+SOC single point with band energies (11 atoms, 45 k-points, bands at 17 k-points): 46 s on 16 vCPUs (AMD EPYC).", "Together these used 4.9 vCPU-hours."]}}